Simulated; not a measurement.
{"material": "amorphous SiO₂/largely crystalline HfO₂ with an oxide layer of 75% Ba and 25% Gd", "family": "dipole layers between amorphous silica and largely crystalline hafnia", "design": {"dopant": "Gd", "codopant": "Ba", "share": 75}, "added_cations_1e14_per_cm2": {"Ba": 5.44, "Gd": 1.81}, "method": "Learned potentials made this structure. NEP89 quenched the two films, and PET-MAD relaxed them, and then, with every mass set to 25 u, melted the middle of the stack at 5000 K, held it at 3200 K for 4.5 ps, cooled it to 1400 K in 9 ps and then to 100 K, and relaxed it. r²SCAN in VASP at 420 eV (PAW, Γ point, dipole correction) then relaxed it for up to 12 steps, towards 0.12 eV/Å. Atoms tagged 0 stayed where the potentials put them, and those tagged 2 moved as one body. A threshold shift is the vacuum step of a blank, which is the same stack with a layer of HfO₂, less this stack's. The learned potential is poor for open 4f shells, so it melted Y in place of Gd, and only the DFT relaxation tells the two apart. There Gd is trivalent, with its 4f electrons held in the core, so their levels are left out of the gap. Our DFT code has no PAW file of Eu, Gd or Yb with 4f in the core, so VASP calculated these cells. The undoped ones are our DFT code's.", "check_against_measurements": "This method missed its check: for six elements, differences between mean shifts were 0.32 V off, where 0.25 was allowed and predicting no change gives 0.44. That supports a large change's direction, and not its size. The other quantities are unchecked. No measured shift was compared for Ba. Measured with Gd alone, in other stacks: about −0.35 V from a cap of unknown dose, though +0.11 V without the gate's silicon overlayer (Caraveo-Frescas et al., Applied Physics Letters, 2012).", "limits": "There is no silicon channel, gate metal or fixed charge, and the layer was put at the interface by hand. The potentials have no explicit long-range electrostatics. PET-MAD's energies favour large dipoles more than r²SCAN's do, so it probably exaggerates differences between layers. The slab's free faces can set its gap. The melt's height is fixed by an assumed volume for each oxide, which the added thickness mostly repeats.", "note": "This is one small glass. Its step scatters from glass to glass by 0.6 to 1.2 V, depending on the layer, so only the mean of many is a prediction. A state's shares are of its weight inside VASP's PAW spheres, and another division would give other shares.", "zero_of_the_shifts": "The blank only adds HfO₂ to HfO₂, which should shift nothing, yet its vacuum step lies 0.26 ± 0.05 V from that of the stack with no layer, for an unknown cause. So the zero of these shifts is unsure by about that much, and those from the blank were mostly more negative than the measured ones.", "threshold_shift_of_all_cells_V": {"mean": -1.005, "standard_error": 0.079, "cells": 126, "mean_from_the_stack_with_no_layer": -0.74}, "r2SCAN": {"vacuum_step_hafnia_less_silica_eV": 0.534, "slab_gap_eV": 3.106, "highest_filled_state_shares": {"O": 0.94, "Si": 0.0, "Hf": 0.06, "Ba": 0.0, "Gd": 0.0}, "lowest_empty_state_shares": {"O": 0.47, "Si": 0.17, "Hf": 0.12, "Ba": 0.08, "Gd": 0.16}, "threshold_shift_V": -1.532, "largest_force_left_eV_per_angstrom": 0.198, "dopants": {"Ba": {"effective_coordination_number": 6.26, "oxygen_bond_angstrom": 2.766, "share_of_its_oxygens_on_Si": 0.45, "share_of_its_oxygens_on_Hf": 0.58}, "Gd": {"effective_coordination_number": 4.14, "oxygen_bond_angstrom": 2.228, "share_of_its_oxygens_on_Si": 0.33, "share_of_its_oxygens_on_Hf": 0.67}}, "Si_O_Si_bridges": 44, "oxygens_on_one_Si": 8, "O_O_bonds": 0}, "structure_from_the_learned_potentials": {"cell_angstrom": [10.5, 10.5, 30.0], "elements": "O O Si Si Si Si O Si O O O Si O O O O O O O O Si Si Si Si O O O O O O O Si O O O O O O Si O Si O O O Si Si Si Si O O Si Si Si O O O Si O O O O O O Si Si Si O O O O O O Hf O O O Hf O Hf O O Hf Hf O Hf O O O O Hf O Hf Hf O O O O O O O O O O O O O O O O Hf O O Hf Hf O Hf O O O O Hf Hf Hf O Hf Hf Hf Hf O O O O O O Hf O O O O Hf Hf O O Hf O O O O O Ba Gd Ba O Ba O O Ba O Gd Ba Ba", "tags": "01000011111001110101001001000010001001101101101111101111101100010011000011211122222122212221112211222121211111121222211212121221121122211211212111111111111111111", "positions_angstrom": [[1.488, 1.186, 7.12], [3.777, 1.089, 10.491], [5.208, 3.607, 6.464], [2.001, 6.512, 8.685], [0.108, 1.765, 7.815], [2.524, 10.424, 6.894], [0.11, 3.569, 11.638], [7.443, 1.453, 12.021], [2.489, 3.249, 10.59], [3.242, 9.717, 12.119], [5.944, 1.815, 12.52], [10.142, 4.735, 8.114], [2.964, 9.984, 8.413], [7.75, 8.077, 10.662], [5.403, 9.466, 9.964], [8.022, 2.579, 15.427], [0.076, 7.246, 5.321], [10.324, 6.907, 11.166], [6.92, 10.474, 6.333], [2.108, 9.549, 14.502], [5.449, 0.636, 6.667], [6.545, 5.991, 6.606], [3.373, 4.432, 11.255], [3.738, 6.014, 6.329], [5.057, 3.62, 8.081], [6.706, 3.959, 10.088], [7.717, 6.801, 5.85], [5.443, 2.107, 5.987], [2.614, 6.814, 5.496], [1.752, 9.341, 5.962], [2.185, 7.251, 10.09], [5.653, 4.68, 9.144], [9.348, 0.839, 7.305], [1.266, 7.563, 7.689], [8.731, 7.733, 13.073], [9.539, 5.99, 7.294], [3.376, 6.123, 7.914], [4.106, 7.972, 14.072], [8.207, 4.16, 10.633], [9.103, 8.836, 6.436], [2.907, 8.71, 13.351], [0.361, 1.908, 9.426], [10.342, 3.314, 7.334], [8.214, 2.817, 11.596], [4.743, 2.573, 13.318], [9.23, 7.217, 6.25], [2.952, 0.774, 11.858], [8.945, 1.42, 14.812], [4.412, 5.077, 10.177], [9.14, 4.381, 9.349], [0.985, 2.572, 10.808], [4.172, 0.146, 9.292], [1.433, 6.801, 11.446], [4.284, 3.956, 12.55], [8.221, 5.515, 11.579], [1.697, 7.819, 12.668], [8.701, 7.116, 11.613], [7.96, 9.428, 8.53], [1.385, 1.122, 11.615], [7.516, 0.252, 10.915], [6.523, 4.466, 6.038], [3.907, 4.44, 5.901], [3.986, 0.092, 6.147], [7.065, 9.434, 9.956], [1.427, 7.761, 6.072], [8.323, 10.082, 7.103], [3.447, 1.597, 13.153], [2.262, 5.469, 11.887], [5.176, 6.732, 6.139], [1.083, 5.178, 8.725], [6.45, 5.825, 8.256], [5.37, 0.556, 8.286], [7.605, 1.351, 20.513], [4.151, 5.59, 18.857], [7.515, 4.162, 22.857], [6.002, 0.277, 16.699], [3.872, 1.334, 20.443], [7.438, 10.433, 19.022], [7.516, 7.943, 24.236], [0.52, 6.696, 22.655], [4.016, 4.167, 22.867], [5.766, 5.278, 23.14], [4.014, 7.946, 24.242], [7.243, 2.907, 19.17], [5.766, 0.034, 23.149], [0.516, 4.166, 22.866], [9.265, 1.397, 24.629], [4.012, 10.412, 19.009], [2.265, 1.402, 24.636], [4.015, 2.698, 24.26], [5.766, 1.399, 24.626], [9.247, 4.272, 19.627], [5.719, 9.391, 18.217], [0.198, 9.65, 19.379], [2.266, 9.094, 24.673], [2.266, 3.846, 24.679], [5.745, 5.359, 20.993], [2.607, 5.25, 20.955], [9.262, 3.842, 24.678], [0.518, 9.42, 22.856], [4.008, 1.448, 22.673], [7.552, 8.174, 17.417], [2.264, 6.651, 24.62], [2.664, 7.96, 20.427], [7.514, 1.444, 22.671], [4.445, 2.995, 19.332], [7.782, 5.533, 18.869], [5.584, 8.045, 19.758], [1.94, 6.657, 15.482], [5.91, 4.517, 19.187], [0.525, 4.852, 18.882], [4.004, 6.696, 22.656], [2.691, 8.428, 16.197], [0.518, 7.944, 24.241], [5.768, 9.09, 24.668], [2.266, 0.04, 23.154], [7.516, 9.417, 22.85], [2.182, 0.162, 20.907], [9.085, 0.008, 15.601], [4.014, 9.421, 22.856], [7.664, 6.22, 16.871], [0.515, 2.697, 24.261], [2.562, 4.251, 19.29], [9.267, 6.647, 24.608], [2.12, 9.283, 19.183], [9.266, 5.278, 23.14], [2.265, 5.284, 23.145], [4.178, 6.778, 20.556], [5.737, 0.705, 21.005], [5.769, 3.844, 24.679], [4.522, 8.328, 16.907], [2.002, 2.418, 19.902], [5.764, 6.65, 24.607], [0.517, 1.449, 22.674], [7.516, 2.695, 24.257], [9.253, 5.45, 21.068], [9.138, 0.121, 21.069], [9.264, 9.087, 24.666], [9.362, 2.611, 20.717], [0.312, 1.167, 20.336], [9.267, 0.034, 23.149], [9.583, 5.724, 16.41], [7.514, 6.69, 22.652], [0.994, 5.874, 17.077], [2.294, 4.328, 17.112], [8.22, 0.881, 13.353], [1.675, 7.577, 17.876], [6.816, 6.437, 15.158], [10.396, 2.009, 14.47], [9.595, 4.515, 13.801], [6.306, 2.375, 16.659], [1.771, 1.791, 16.277], [1.987, 10.003, 17.185], [8.207, 7.805, 20.515], [10.17, 1.504, 18.401], [6.16, 4.622, 17.112], [4.409, 5.497, 15.28], [4.978, 2.85, 14.872], [9.237, 10.154, 17.803], [10.351, 9.756, 13.093], [6.593, 8.89, 14.73]]}, "structure_after_r2SCAN": {"cell_angstrom": [10.5, 10.5, 30.0], "elements": "O O Si Si Si Si O Si O O O Si O O O O O O O O Si Si Si Si O O O O O O O Si O O O O O O Si O Si O O O Si Si Si Si O O Si Si Si O O O Si O O O O O O Si Si Si O O O O O O Hf O O O Hf O Hf O O Hf Hf O Hf O O O O Hf O Hf Hf O O O O O O O O O O O O O O O O Hf O O Hf Hf O Hf O O O O Hf Hf Hf O Hf Hf Hf Hf O O O O O O Hf O O O O Hf Hf O O Hf O O O O O Ba Gd Ba O Ba O O Ba O Gd Ba Ba", "tags": "01000011111001110101001001000010001001101101101111101111101100010011000011211122222122212221112211222121211111121222211212121221121122211211212111111111111111111", "positions_angstrom": [[1.488, 1.186, 7.12], [3.665, 1.066, 10.473], [5.208, 3.607, 6.464], [2.001, 6.512, 8.685], [0.108, 1.765, 7.815], [2.524, 10.424, 6.894], [-0.243, 3.645, 11.369], [7.306, 1.357, 12.026], [2.328, 3.258, 10.605], [2.968, 9.709, 12.077], [5.783, 1.726, 12.427], [10.142, 4.735, 8.114], [2.964, 9.984, 8.413], [7.667, 7.992, 10.593], [5.356, 9.461, 9.958], [7.858, 2.41, 15.536], [0.076, 7.246, 5.321], [10.249, 6.908, 11.036], [6.92, 10.474, 6.333], [1.9, 9.452, 14.495], [5.449, 0.636, 6.667], [6.545, 5.991, 6.606], [3.296, 4.406, 11.232], [3.738, 6.014, 6.329], [5.057, 3.62, 8.081], [6.754, 4.001, 10.083], [7.717, 6.801, 5.85], [5.443, 2.107, 5.987], [2.614, 6.814, 5.496], [1.752, 9.341, 5.962], [2.163, 7.252, 10.088], [5.653, 4.68, 9.144], [9.348, 0.839, 7.305], [1.266, 7.563, 7.689], [8.658, 7.69, 13.002], [9.539, 5.99, 7.294], [3.376, 6.123, 7.914], [3.956, 7.974, 14.031], [8.332, 4.057, 10.659], [9.103, 8.836, 6.436], [2.726, 8.68, 13.324], [0.292, 1.855, 9.413], [10.342, 3.314, 7.334], [8.084, 2.695, 11.605], [4.626, 2.496, 13.275], [9.23, 7.217, 6.25], [2.784, 0.784, 11.823], [8.796, 1.332, 14.804], [4.361, 5.015, 10.156], [9.061, 4.382, 9.243], [0.814, 2.614, 10.774], [4.172, 0.146, 9.292], [1.338, 6.771, 11.403], [4.177, 3.895, 12.524], [8.215, 5.455, 11.575], [1.542, 7.756, 12.65], [8.645, 7.049, 11.546], [7.96, 9.428, 8.53], [1.22, 1.216, 11.635], [7.472, 0.156, 10.93], [6.523, 4.466, 6.038], [3.907, 4.44, 5.901], [3.986, 0.092, 6.147], [7.029, 9.382, 9.94], [1.427, 7.761, 6.072], [8.323, 10.082, 7.103], [3.312, 1.55, 13.133], [2.177, 5.444, 11.829], [5.176, 6.732, 6.139], [1.083, 5.178, 8.725], [6.45, 5.825, 8.256], [5.37, 0.556, 8.286], [7.525, 1.123, 20.473], [4.064, 5.357, 18.804], [7.429, 3.906, 22.777], [5.957, -0.009, 16.62], [3.81, 1.113, 20.392], [7.285, 10.203, 18.984], [7.43, 7.687, 24.156], [0.434, 6.44, 22.575], [3.929, 3.911, 22.787], [5.68, 5.022, 23.06], [3.927, 7.69, 24.162], [7.147, 2.693, 19.145], [5.68, -0.222, 23.069], [0.429, 3.91, 22.786], [9.179, 1.141, 24.549], [3.984, 10.174, 18.99], [2.178, 1.146, 24.556], [3.929, 2.442, 24.18], [5.679, 1.143, 24.546], [9.167, 4.005, 19.545], [5.62, 9.125, 18.182], [0.169, 9.546, 19.292], [2.179, 8.838, 24.593], [2.179, 3.59, 24.599], [5.656, 5.122, 20.931], [2.52, 4.982, 20.873], [9.176, 3.586, 24.598], [0.432, 9.164, 22.776], [3.922, 1.192, 22.593], [7.403, 7.953, 17.33], [2.178, 6.395, 24.54], [2.604, 7.731, 20.3], [7.428, 1.188, 22.591], [4.368, 2.762, 19.242], [7.72, 5.301, 18.816], [5.507, 7.766, 19.678], [1.836, 6.509, 15.436], [5.827, 4.301, 19.152], [0.444, 4.599, 18.773], [3.917, 6.44, 22.576], [2.586, 8.299, 16.136], [0.431, 7.688, 24.161], [5.681, 8.834, 24.588], [2.179, -0.216, 23.074], [7.429, 9.161, 22.77], [2.128, -0.044, 20.85], [9.088, -0.091, 15.546], [3.927, 9.165, 22.776], [7.556, 6.007, 16.872], [0.429, 2.441, 24.181], [2.482, 4.017, 19.2], [9.18, 6.391, 24.528], [2.077, 9.114, 19.125], [9.179, 5.022, 23.06], [2.179, 5.028, 23.065], [4.073, 6.523, 20.501], [5.654, 0.499, 20.947], [5.682, 3.588, 24.599], [4.414, 8.09, 16.843], [1.905, 2.152, 19.717], [5.677, 6.394, 24.527], [0.431, 1.193, 22.594], [7.429, 2.439, 24.177], [9.178, 5.169, 20.984], [9.05, -0.116, 20.985], [9.178, 8.831, 24.586], [9.28, 2.378, 20.674], [0.231, 0.95, 20.302], [9.181, -0.222, 23.069], [9.487, 5.595, 16.412], [7.427, 6.434, 22.572], [0.915, 5.73, 17.032], [2.246, 4.2, 17.033], [8.002, 0.773, 13.396], [1.534, 7.461, 17.789], [6.897, 6.114, 15.05], [10.176, 2.028, 14.379], [9.079, 4.565, 13.979], [6.088, 2.129, 16.71], [1.333, 1.692, 16.447], [2.022, 9.885, 17.162], [8.153, 7.537, 20.483], [9.971, 1.356, 18.355], [6.059, 4.48, 17.088], [4.287, 5.347, 15.338], [4.941, 2.744, 14.815], [9.092, 9.954, 17.766], [10.215, 9.751, 13.022], [6.522, 8.674, 14.702]]}, "run_times": ["melt and quench of 2 cells with the learned potential PET-MAD, 64 runs (161 atoms): 1,948 to 7,378 s each on 4 vCPUs (AMD EPYC, Intel Xeon).", "r²SCAN relaxation in VASP, 126 runs (161 atoms): 1,208 to 7,001 s each on 16 vCPUs (AMD EPYC, Intel Xeon).", "HSE06 single point in VASP, 4 runs (161 atoms): 1,937 to 2,268 s each on 16 vCPUs (AMD EPYC)."]}